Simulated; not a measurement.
{"material": "amorphous Al₀.₅Si₀.₅O₁.₅N₀.₁₇ on GaN", "family": "amorphous insulators on GaN and silicon carbide", "design": {"channel": "GaN", "host": "Al", "guest": "Si", "share": 0.5, "nitrogen": 0.1}, "what": "one cell of amorphous Al₀.₅Si₀.₅O₁.₅N₀.₁₇", "formula": "Al23N7O70Si23", "method": "Quenched from the melt with the learned potential PET-MAD, which also gave the vibrations, and relaxed with its cell in r²SCAN (our DFT code). The gap with vibrations is from one snapshot, so its difference from the gap at rest is noisy. A gap is at Γ. It passes over one filled level for every 20 anions, and up to as many empty ones that are spread over fewer than ten atoms. The optical permittivity is from r²SCAN in VASP.", "check_against_measurements": {"summary": "Barriers for holes were compared with 18 photoemission values from three groups, mostly of simple oxides on GaN. A change of insulator within one group's values was 0.63 eV off, against 1.03 eV for predicting no change, but among the metal oxides alone it was hardly better than predicting no change. Barriers for electrons failed the same check (1.6 eV off, no better than no change), and oxynitrides, the interface's own dipole and the other properties are unchecked.", "properties": {"barrier for holes": {"bar": "missed, with an error in a change of 0.63 eV, where 0.5 was allowed and predicting no change gives 1.03", "least_change_taken_as_resolved": "0.65 eV"}}, "failed": {"barrier for electrons": "an error in a change of 1.63 eV, against a bar of 0.50 and 1.60 for predicting no change"}}, "known_limit": "Against 12 measured cases on GaN and SiC, ten of this method's conduction edges were within about 0.8 eV, as often high as low. MgO's was about 3 eV too low, and that of an oxide of Al and Ti 1.5 eV too high. So a change in the barrier for electrons between insulators was no better than predicting none.", "caveats": ["By our own rule, a cell is partly crystallised if its cations' strongest Bragg peak is over half a perfect crystal's. Glassy ones have 0.15 to 0.4 of it, and some lie between.", "The hybrid's gaps of these glasses can miss those of real films by about 2 eV either way. Silica's is 9.9 eV against a measured 8.9 (Afanas'ev and Stesmans, 2000), and MgO's barriers on GaN are 2.3 eV for holes and 0.1 for electrons, against a measured 1.2 and 2.8 (Supardan and colleagues, 2019)."], "quench_ps": 13.8, "partly_crystallised": false, "density_g_cm3": 2.401, "optical_permittivity_zz": 2.394, "gap_ev": {"r2scan": 4.416, "hse06": 5.467, "dielectric_dependent_pbe0": 7.842, "dielectric_dependent_pbe0_with_vibrations": 7.353}, "cations": {"Al": {"anions_around": 4.174, "median_bond_angstrom": 1.802}, "Si": {"anions_around": 4.0, "median_bond_angstrom": 1.626}}, "largest_force_left_ev_angstrom": 0.026, "structure_from_learned_potential": {"lattice_angstrom": [[12.025, 0.0, 0.0], [0.0, 12.025, 0.0], [0.0, 0.0, 12.025]], "sites_fractional": [["O", 0.7118, 0.754, 0.7375], ["O", 0.8757, 0.8146, 0.6019], ["O", 0.1802, 0.4901, 0.4709], ["Si", 0.3401, 0.0481, 0.9318], ["Si", 0.3617, 0.6619, 0.8759], ["Al", 0.8241, 0.027, 0.8199], ["Al", 0.1774, 0.4985, 0.7701], ["O", 0.6889, 0.3382, 0.7018], ["N", 0.5508, 0.3612, 0.5089], ["O", 0.2376, 0.6865, 0.5639], ["Si", 0.5594, 0.1131, 0.0554], ["Al", 0.4029, 0.8824, 0.7415], ["Si", 0.6691, 0.6038, 0.4647], ["Si", 0.2464, 0.3388, 0.1691], ["O", 0.8627, 0.7894, 0.3861], ["O", 0.9292, 0.733, 0.8035], ["Al", 0.9505, 0.528, 0.5852], ["O", 0.8122, 0.346, 0.9638], ["Al", 0.0899, 0.8649, 0.2029], ["O", 0.1254, 0.0062, 0.2403], ["O", 0.256, 0.2785, 0.4508], ["Al", 0.7876, 0.2406, 0.7403], ["Al", 0.3384, 0.1579, 0.3572], ["O", 0.0171, 0.2581, 0.9467], ["Al", 0.3315, 0.8425, 0.0783], ["Si", 0.1858, 0.1856, 0.5274], ["Al", 0.5616, 0.0558, 0.795], ["Si", 0.7834, 0.0785, 0.1349], ["O", 0.8722, 0.1723, 0.0941], ["O", 0.8411, 0.9583, 0.1301], ["O", 0.6451, 0.1255, 0.4813], ["O", 0.1706, 0.3741, 0.0682], ["Al", 0.9967, 0.745, 0.3944], ["O", 0.5546, 0.9493, 0.343], ["O", 0.4921, 0.0832, 0.9341], ["O", 0.0227, 0.6358, 0.4879], ["O", 0.2396, 0.6375, 0.8084], ["Al", 0.9423, 0.2854, 0.586], ["O", 0.3306, 0.9517, 0.8412], ["O", 0.4172, 0.84, 0.1951], ["O", 0.3581, 0.7389, 0.9806], ["O", 0.7332, 0.5783, 0.3522], ["Al", 0.5829, 0.7648, 0.8023], ["Si", 0.3813, 0.0758, 0.6122], ["Si", 0.5061, 0.4541, 0.4097], ["Si", 0.6232, 0.4193, 0.621], ["O", 0.1951, 0.8028, 0.1173], ["Si", 0.9984, 0.8431, 0.8426], ["O", 0.8435, 0.1654, 0.8669], ["O", 0.8262, 0.1991, 0.5936], ["O", 0.5473, 0.2374, 0.0981], ["O", 0.3532, 0.0282, 0.2849], ["O", 0.9316, 0.3153, 0.7321], ["O", 0.7727, 0.7764, 0.0297], ["Si", 0.7866, 0.8217, 0.4884], ["O", 0.8561, 0.602, 0.6557], ["Si", 0.1446, 0.5965, 0.5394], ["Al", 0.6741, 0.5291, 0.2286], ["Si", 0.4647, 0.9528, 0.2445], ["O", 0.6983, 0.5151, 0.5615], ["O", 0.7473, 0.4325, 0.1545], ["O", 0.0242, 0.9618, 0.5102], ["N", 0.3024, 0.997, 0.0544], ["O", 0.2054, 0.083, 0.4395], ["O", 0.0487, 0.8923, 0.7242], ["Al", 0.6708, 0.0276, 0.3721], ["O", 0.3633, 0.9446, 0.6143], ["O", 0.2826, 0.1596, 0.8882], ["O", 0.3201, 0.502, 0.6843], ["O", 0.1041, 0.8007, 0.9124], ["O", 0.878, 0.0112, 0.6761], ["O", 0.255, 0.2037, 0.2182], ["Si", 0.8345, 0.7169, 0.7125], ["O", 0.1912, 0.3975, 0.2797], ["N", 0.1068, 0.823, 0.3466], ["O", 0.4684, 0.2324, 0.3269], ["Si", 0.4254, 0.4579, 0.7662], ["Al", 0.2887, 0.2468, 0.7762], ["O", 0.4626, 0.1168, 0.7075], ["O", 0.4136, 0.5351, 0.8787], ["Al", 0.079, 0.4794, 0.0227], ["O", 0.4166, 0.1295, 0.4924], ["O", 0.2657, 0.1581, 0.6394], ["N", 0.4255, 0.7286, 0.7563], ["O", 0.7635, 0.5629, 0.9761], ["O", 0.0894, 0.543, 0.6537], ["Al", 0.3208, 0.6522, 0.6753], ["Al", 0.0419, 0.3334, 0.8275], ["O", 0.5358, 0.582, 0.443], ["Si", 0.8895, 0.236, 0.9765], ["Al", 0.4951, 0.318, 0.2046], ["Al", 0.745, 0.0773, 0.5927], ["Al", 0.1189, 0.9665, 0.3933], ["N", 0.9899, 0.8041, 0.102], ["O", 0.1753, 0.3382, 0.7578], ["O", 0.6892, 0.0826, 0.0339], ["Si", 0.6888, 0.6689, 0.0206], ["Al", 0.5355, 0.2193, 0.4622], ["O", 0.5368, 0.4899, 0.7003], ["O", 0.9463, 0.4754, 0.0734], ["Si", 0.8182, 0.4577, 0.0442], ["O", 0.5613, 0.4326, 0.2826], ["N", 0.9018, 0.9245, 0.9089], ["O", 0.7493, 0.9528, 0.4859], ["O", 0.5446, 0.9086, 0.7813], ["O", 0.5189, 0.0255, 0.1457], ["Al", 0.2475, 0.0614, 0.1767], ["Si", 0.9684, 0.9282, 0.6239], ["O", 0.689, 0.733, 0.5063], ["O", 0.0745, 0.4711, 0.8727], ["O", 0.3732, 0.3738, 0.1571], ["Si", 0.2498, 0.4072, 0.3968], ["O", 0.5954, 0.7042, 0.9301], ["O", 0.4056, 0.3292, 0.7835], ["Si", 0.1, 0.742, 0.0353], ["Si", 0.8748, 0.8622, 0.0418], ["O", 0.0639, 0.2127, 0.558], ["O", 0.7355, 0.0899, 0.2597], ["N", 0.6982, 0.0874, 0.7428], ["O", 0.6367, 0.6362, 0.1396], ["O", 0.9371, 0.4082, 0.5166], ["O", 0.1272, 0.6144, 0.0377], ["O", 0.374, 0.4505, 0.3928]]}, "structure_after_r2scan": {"lattice_angstrom": [[12.209, 0.004, -0.225], [0.004, 12.005, 0.318], [-0.225, 0.318, 11.739]], "sites_fractional": [["O", 0.7115, 0.7465, 0.7293], ["O", 0.8763, 0.8163, 0.598], ["O", 0.1832, 0.5074, 0.4476], ["Si", 0.3443, 0.0418, 0.9326], ["Si", 0.363, 0.66, 0.8809], ["Al", 0.8256, 0.0244, 0.8215], ["Al", 0.1755, 0.5004, 0.7684], ["O", 0.6851, 0.3351, 0.7114], ["N", 0.5487, 0.3648, 0.5113], ["O", 0.232, 0.6929, 0.5575], ["Si", 0.5598, 0.1121, 0.0577], ["Al", 0.4037, 0.8821, 0.7421], ["Si", 0.6699, 0.6049, 0.4646], ["Si", 0.2541, 0.3421, 0.1566], ["O", 0.8578, 0.8029, 0.3754], ["O", 0.9238, 0.7304, 0.8085], ["Al", 0.9515, 0.5323, 0.5731], ["O", 0.8118, 0.3386, 0.9701], ["Al", 0.0997, 0.8692, 0.207], ["O", 0.1284, 0.0124, 0.233], ["O", 0.2512, 0.2923, 0.4495], ["Al", 0.79, 0.241, 0.7387], ["Al", 0.3398, 0.1595, 0.3527], ["O", 0.0156, 0.2572, 0.9523], ["Al", 0.3324, 0.8348, 0.0861], ["Si", 0.1818, 0.1957, 0.522], ["Al", 0.5653, 0.052, 0.7954], ["Si", 0.7832, 0.0687, 0.1382], ["O", 0.8764, 0.1583, 0.0995], ["O", 0.8358, 0.9464, 0.1348], ["O", 0.6414, 0.1288, 0.4816], ["O", 0.1771, 0.373, 0.049], ["Al", 0.9887, 0.7552, 0.3787], ["O", 0.5502, 0.9471, 0.3581], ["O", 0.4922, 0.0782, 0.9353], ["O", 0.0179, 0.6382, 0.4712], ["O", 0.2403, 0.6375, 0.8104], ["Al", 0.9401, 0.2886, 0.5809], ["O", 0.3374, 0.9457, 0.8447], ["O", 0.4182, 0.836, 0.2081], ["O", 0.3591, 0.7328, 0.9882], ["O", 0.741, 0.5682, 0.3621], ["Al", 0.5858, 0.7608, 0.7951], ["Si", 0.3759, 0.0827, 0.6155], ["Si", 0.5068, 0.4587, 0.403], ["Si", 0.616, 0.4202, 0.6292], ["O", 0.1983, 0.7962, 0.1283], ["Si", 0.9946, 0.8384, 0.8464], ["O", 0.847, 0.1615, 0.869], ["O", 0.8237, 0.2036, 0.5918], ["O", 0.5481, 0.237, 0.0943], ["O", 0.3532, 0.0278, 0.2886], ["O", 0.9312, 0.3161, 0.7299], ["O", 0.7823, 0.765, 0.0316], ["Si", 0.7861, 0.8265, 0.4811], ["O", 0.8637, 0.6045, 0.6483], ["Si", 0.1427, 0.6031, 0.5239], ["Al", 0.6845, 0.5175, 0.2359], ["Si", 0.4617, 0.9507, 0.2538], ["O", 0.6881, 0.5235, 0.5773], ["O", 0.7577, 0.4225, 0.1653], ["O", 0.0178, 0.9767, 0.5075], ["N", 0.3048, 0.9898, 0.0578], ["O", 0.2017, 0.0942, 0.4359], ["O", 0.0445, 0.8905, 0.7262], ["Al", 0.663, 0.0306, 0.3756], ["O", 0.3553, 0.9519, 0.6147], ["O", 0.2801, 0.1518, 0.8873], ["O", 0.3163, 0.5055, 0.6869], ["O", 0.0999, 0.7943, 0.9211], ["O", 0.8753, 0.0102, 0.6753], ["O", 0.2613, 0.2061, 0.2117], ["Si", 0.8344, 0.7133, 0.7087], ["O", 0.1993, 0.4045, 0.2615], ["N", 0.1052, 0.8336, 0.3574], ["O", 0.4681, 0.2346, 0.3231], ["Si", 0.4211, 0.4571, 0.7741], ["Al", 0.2828, 0.2494, 0.7778], ["O", 0.4634, 0.1187, 0.709], ["O", 0.4135, 0.5324, 0.887], ["Al", 0.0773, 0.4776, 0.0203], ["O", 0.412, 0.138, 0.4932], ["O", 0.2639, 0.1651, 0.6397], ["N", 0.4241, 0.7276, 0.7566], ["O", 0.7665, 0.5551, 0.9778], ["O", 0.0928, 0.5412, 0.6406], ["Al", 0.3151, 0.6564, 0.6746], ["Al", 0.04, 0.3365, 0.8291], ["O", 0.5401, 0.5864, 0.4283], ["Si", 0.8913, 0.2301, 0.9803], ["Al", 0.4984, 0.32, 0.1971], ["Al", 0.7455, 0.0789, 0.594], ["Al", 0.114, 0.9776, 0.3943], ["N", 0.9943, 0.7986, 0.117], ["O", 0.1711, 0.3419, 0.7623], ["O", 0.6867, 0.0811, 0.0355], ["Si", 0.6966, 0.6611, 0.0212], ["Al", 0.5329, 0.2236, 0.4649], ["O", 0.5305, 0.4852, 0.7079], ["O", 0.9504, 0.4633, 0.0761], ["Si", 0.8223, 0.4476, 0.05], ["O", 0.5642, 0.4307, 0.2791], ["N", 0.9046, 0.92, 0.9139], ["O", 0.7484, 0.9564, 0.4869], ["O", 0.5459, 0.9054, 0.7782], ["O", 0.5199, 0.0252, 0.1542], ["Al", 0.2503, 0.0629, 0.1718], ["Si", 0.9643, 0.932, 0.6212], ["O", 0.6915, 0.7353, 0.4955], ["O", 0.0685, 0.4767, 0.8668], ["O", 0.3782, 0.3775, 0.143], ["Si", 0.2521, 0.4189, 0.385], ["O", 0.6017, 0.7001, 0.9284], ["O", 0.3989, 0.3282, 0.7943], ["Si", 0.0998, 0.7359, 0.0498], ["Si", 0.8778, 0.855, 0.0494], ["O", 0.0621, 0.2195, 0.5544], ["O", 0.7362, 0.0828, 0.2622], ["N", 0.6993, 0.0836, 0.7441], ["O", 0.6467, 0.6269, 0.1421], ["O", 0.9325, 0.4138, 0.5077], ["O", 0.1244, 0.6077, 0.054], ["O", 0.3763, 0.4578, 0.3823]]}, "run_times": ["r²SCAN and HSE06 on the channel's crystal in our DFT code (4 atoms): 11 s on 16 vCPUs (Intel Xeon).", "melt, quench and vibrations of the glass with PET-MAD, 6 runs (123 atoms): 2,632 to 2,763 s each on 4 vCPUs (AMD EPYC).", "r²SCAN relaxation of the glass in our DFT code, 6 runs (123 atoms): 181 to 323 s each on 16 vCPUs (AMD EPYC, Intel Xeon).", "levels of the glass in our DFT code, once with HSE06 and twice with dielectric-dependent PBE0, 6 runs (123 atoms): 155 to 327 s each on 16 vCPUs (AMD EPYC).", "melt and quench of the insulator on the channel with PET-MAD, 10 runs (305 atoms): 1,427 to 2,231 s each on 16 vCPUs (AMD EPYC).", "r²SCAN relaxation of the stack in our DFT code, 10 runs (395 atoms): 402 to 655 s each on 16 vCPUs (AMD EPYC, Intel Xeon)."]}